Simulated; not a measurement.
{"formula": "C6H15SSb", "space_group": "P31c", "property": "refractive index and optical absorption", "method": {"name": "r²SCAN+rVV10 by independent particles, moved to HSE06's gap, without excitons, local fields, phonons or spin–orbit coupling", "program": "dft", "known_error": "In our tests on three crystals of molecules or rare-gas atoms the refractive index was 6 to 9% too high, partly because their relaxed cells are denser than the measured ones."}, "notes": ["If p, d or f levels of Sb form a band edge, spin–orbit coupling mixes them, which can shrink the spread between polarisations.", "The onsets rest on HSE06's gap, which is too narrow in such crystals, and leave out excitons, which lower a real edge and so take back much of that error, or reverse it. In our two tests, that gap lay 0.3 and 0.4 eV above the measured edge of absorption.", "The remaining notes are on the crystal's structure and ground state.", "In a crystal of molecules, the gap in r²SCAN+rVV10 was typically 35 to 45% narrower than by G₀W₀ in our tests."], "values": {"refractive_index_at_long_wavelengths": 1.74, "electronic_permittivity": 3.03, "refractive_index_at_589_nm": 1.77, "refractive_index_at_589_nm_by_polarisation": {"across c": 1.75, "along c": 1.82}, "birefringence_at_long_wavelengths": 0.066, "birefringence_at_589_nm": 0.074, "abbe_number": 33, "onset_of_direct_absorption_at_1_per_μm_eV": 4.98, "onset_above_band_gap_eV": 0.07, "onset_of_direct_absorption_at_10_per_μm_eV": 5.09, "direct_absorption_at_589_nm_per_μm": 0, "efficiency_of_an_ideal_solar_cell_0.5_μm_thick_by_direct_absorption_percent": 0.0}, "structure": {"cell": {"a": 9.147, "c": 6.18}, "sites": [["C", "6c", 0.1257, 0.2844, 0], ["C", "6c", 0.1502, 0.7252, 0.1199], ["Sb", "2b", "1/3", "2/3", -0.0043], ["H", "6c", 0.0111, 0.2924, 0.0208], ["H", "6c", 0.0271, 0.6103, 0.1032], ["H", "6c", 0.0618, 0.9002, 0.0607], ["H", "6c", 0.1377, 0.8487, 0.827], ["H", "6c", 0.1787, 0.7496, 0.2922], ["S", "2b", "1/3", "2/3", 0.6259]], "relaxed_in": "r²SCAN+rVV10", "starting_structure": "a measured one from the Crystallography Open Database"}, "ground_state": {"method": "r²SCAN+rVV10", "program": "dft", "energy_above_hull_meV_per_atom": 109, "magnetic_order": "none"}, "notes_on_the_results": {"notes": ["Every transition is moved up by 0.84 eV, which makes the least direct gap 4.98 eV, as in HSE06. The band gap in HSE06 is 4.92 eV, and without phonons nothing is absorbed between the two.", "The transition across r²SCAN+rVV10's least direct gap, at Γ, is allowed: its Kane energy 2|p|²/m is 1.23 eV, as a mean over polarisations (1.8 across c and 0.00 along c). That is summed over the 2 transitions within about 0.03 eV of the lowest.", "Some polarisation reaches 1 per μm at 4.98 eV, and at 5.17 eV all of them do, a spread of 0.18 eV. By axis, it is first reached at 4.98 eV across c and 5.17 eV along c.", "Up to 12 eV, the mean ε₂, smoothed by 0.1 eV, has 5 peaks, of which the lowest in energy and the most prominent are 1.2 at 5.2 eV, 2.7 at 6.4 eV, 7.5 at 7.4 eV and 4.7 at 8.5 eV."]}, "run_times": {"this_property": ["HSE06 single point with band energies (46 atoms, 12 k-points, bands at 3 k-points): 29 s on 16 vCPUs (AMD EPYC).", "r²SCAN+rVV10 single point with independent-particle optics (46 atoms, 45 k-points, 170 bands, k·p interpolation between the k-points): 45 s on 16 vCPUs (Intel Xeon).", "r²SCAN+rVV10 single point with independent-particle optics (46 atoms, 45 k-points, 1 k-point for the optics, 69 empty bands): 27 s on 16 vCPUs (Intel Xeon).", "Together these used 27 vCPU-minutes."]}}